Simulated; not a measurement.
{"formula": "Nb3TeS", "space_group": "P2_1/m", "property": "plasma frequency and Fermi velocity", "method": {"name": "r²SCAN", "program": "The DFT code and BoltzTraP2 26.3.1", "known_error": "In our tests on 28 metals, its plasma frequencies missed the measured ones by 13% in the median and were mostly too high, most of all in the magnets Fe and FeSn, at 1.7 and 2.6 times the measured."}, "notes": ["BoltzTraP2 interpolated the bands from 735 irreducible k-points. The sums over the Fermi surface are at 300 K, without spin–orbit coupling. The plasma frequency is Drude's, unscreened. All electrons are taken to have one mean free path λ, which isn't calculated. Correlations that make electrons heavier are left out."], "structure": {"cell": {"a": 5.79, "b": 4.707, "c": 7.63, "beta": 103.04}, "sites": [["Nb", "2e", 0.1012, 0.25, 0.0962], ["Nb", "2e", 0.6102, 0.25, 0.7346], ["Nb", "2e", 0.6228, 0.25, 0.1004], ["Te", "2e", 0.0983, 0.25, 0.7265], ["S", "2e", 0.438, 0.25, 0.3683]], "relaxed_in": "r²SCAN", "starting_structure": "a calculated one from the Alexandria database"}, "values": {"plasma_frequency_eV": 2.46, "rms_fermi_velocity_1e5_m_per_s": 2.71, "resistivity_times_mean_free_path_1e-16_ohm_m2": 27.5, "lowest_plasma_frequency_eV": 1.72, "highest_plasma_frequency_eV": 3.02, "resistivity_times_mean_free_path_along_best_axis_1e-16_ohm_m2": 22.3, "resistivity_times_mean_free_path_along_worst_axis_1e-16_ohm_m2": 34.2}, "ground_state": {"method": "r²SCAN", "program": "dft", "energy_above_hull_meV_per_atom": 90, "magnetic_order": "none"}, "notes_on_the_results": {"notes": ["The plasma frequency is 3.02 eV along b, 2.45 along a and 1.72 normal to the ab plane, with a root mean square of 2.46. On their own k-mesh, these sums have 0.64 states per eV and atom at the Fermi level.", "The resistivity times λ is 22.3 × 10⁻¹⁶ Ω m² along b, 28.5 normal to the bc plane and 34.2 along c, with a harmonic mean of 27.5."]}, "run_times": {"this_property": ["r²SCAN single point with band energies, 5 runs (10 atoms, 240 k-points): from 14 s (bands at 111 k-points) to 28 s (bands at 320 k-points) on 16 vCPUs (Intel Xeon), summing to 1.7 min.", "BoltzTraP2, band interpolation and Boltzmann transport, 3 runs (10 atoms, 6 bands): from 2 s (111 irreducible k-points) to 4 s (735 irreducible k-points) on 4 vCPUs (AMD EPYC), summing to 8 s.", "Together these used 27 vCPU-minutes."]}}